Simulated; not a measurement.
{"formula": "PbSe", "space_group": "Fm-3m", "property": "band gap", "method": {"name": "HSE06, without phonons or spin–orbit coupling, but for the values that name the coupling", "program": "dft", "known_error": "In our tests on 56 compounds of Tl, Pb or Bi, HSE06 without spin–orbit coupling missed the measured gap by 0.5 eV on average, and was usually too wide."}, "notes": ["The change that spin–orbit coupling makes to the gap is from HSE06 made self-consistent with it.", "The gap with the coupling is the one to compare with measurement.", "In our tests on 16 gaps under 4 eV, HSE06 with the coupling was 0.2 eV narrower than measured on average, and it can be 1 eV narrower in an ionic crystal."], "caution": "Some of these results are doubtful; see the notes after them.", "structure": {"cell": {"a": 6.14}, "sites": [["Pb", "4a", 0, 0, 0], ["Se", "4b", 0.5, 0.5, 0.5]], "relaxed_in": "r²SCAN+rVV10", "starting_structure": "a calculated one from the Open Quantum Materials Database"}, "values": {"band_gap_eV": 0.72, "gap_type": "direct", "valence_top_at": "L", "conduction_bottom_at": "L", "least_direct_gap_eV": 0.72, "band_gap_with_spin_orbit_eV": 0.15, "least_direct_gap_with_spin_orbit_eV": 0.15}, "measured": ["The measured band gap is 0.145 eV, at 4.2 K, by magneto-optical Landau-level spectroscopy, on a film, taken here to be of the form with space group Fm-3m (Krizman et al., arXiv:1810.10490, 2018).", "A measured gap includes the effects of vibrations and of spin–orbit coupling, which usually narrow it, and an optical one is lower again by the exciton's binding. Where the gap is indirect, a value that isn't said to be direct or indirect may be the lowest direct gap.", "Measured: band gap 0.27 eV (approximate).", "Measured: band gap 0.26 eV (NaCl type, at L).", "Measured: band gap 0.27 eV (halite).", "Measured: smallest direct gap 0.29 eV (rocksalt, 300 K, direct).", "Measured: smallest direct gap 0.29 eV (rocksalt, 300 K)."], "ground_state": {"method": "r²SCAN+rVV10", "program": "dft", "energy_above_hull_meV_per_atom": 0, "band_gap_eV": 0.56, "band_gap_with_spin_orbit_eV": 0.0, "magnetic_order": "none"}, "notes_on_the_results": {"notes": ["In so narrow a gap the coupling may have inverted the bands, which this calculation doesn't check.", "The remaining notes are on the crystal's structure and ground state.", "The crystal's relaxation moved far from the starting structure.", "The crystal's relaxation began in space group I4/mmm with 6 atoms in the primitive cell, and ended within 0.03 Å of the higher symmetry of space group Fm-3m.", "An estimate puts this formula's other structure higher. It rests on a stored DFT result in the DFT code's r²SCAN+rVV10."]}, "run_times": {"this_property": ["HSE06 single point (2 atoms, 6×6×6 k-mesh): 6 s on 16 vCPUs (AMD EPYC).", "HSE06+SOC single point (2 atoms, 6×6×6 k-mesh): 21 s on 16 vCPUs (AMD EPYC).", "HSE06+SOC single point with band energies, 3 runs (2 atoms, 6×6×6 k-mesh, bands at 3 k-points): 27 to 37 s each on 16 vCPUs (AMD EPYC), summing to 99 s.", "Together these used 34 vCPU-minutes."]}}